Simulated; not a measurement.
{"formula": "Na3UI2Br6", "space_group": "C2/m", "property": "effective masses", "method": {"name": "r²SCAN+U without spin–orbit coupling or phonons, as the bare bands' conductivity masses, averaged over each edge's carriers at 300 K", "program": "The DFT code and BoltzTraP2 26.3.1"}, "notes": ["A carrier's mass is the harmonic mean over directions.", "The distance to the next band is the least at one k-point, among the states within 0.1 eV of the edge.", "A density-of-states mass is that of one band with both spins which would hold as many carriers.", "The moments are held in their order, which a real crystal may have lost at 300 K. Another order, even of nearly the same energy, can halve or double a heavy mass.", "Values are capped at 50 mₑ. A heavier mass is only rough, and the interpolation's noise can make it far too light.", "These masses can depend strongly on the U, and with the same U two codes differed by a quarter in one of our tests. Real carriers in such a crystal may hop as small polarons, which are left out.", "In reality an actinide's 5f bands are much changed by spin–orbit coupling and by correlation, which are left out, so the figures for any edge that is made of them are only a rough guide.", "Coordinates of k are in the reciprocal axes of the conventional cell.", "The remaining notes are on the crystal's structure and ground state.", "The ground state's moments on uranium are the spins alone, without the orbital moments that spin–orbit coupling brings. The real moments on uranium, and their order, may be quite different, or they may vanish.", "In our tests on UO₂, CeO₂ and CeF₃, the gap in r²SCAN+U was about 1 to 3 eV too narrow (against the measured gaps in Chen and Kaltsoyannis, J. Phys. Chem. C 126, 11426, 2022; Lukens et al., Chemical Science, 2023; and Itoh et al., Journal of Luminescence, 2009).", "With spin–orbit coupling a gap in r²SCAN+U is usually too narrow, so it needn't be nearer the real one than the gap without.", "r²SCAN+U can choose the wrong magnetic order, or give one to a crystal that really has none."], "caution": "Some of these results are doubtful; see the notes after them.", "structure": {"cell": {"a": 15.39, "b": 8.681, "c": 6.399, "beta": 90.92}, "sites": [["Na", "2a", 0, 0, 0], ["Na", "4f", 0.25, 0.25, 0.5], ["U", "2d", 0, 0.5, 0.5], ["I", "4i", 0.177, 0, 0.2119], ["Br", "4i", 0.3573, 0, 0.7417], ["Br", "8j", 0.0746, 0.2785, 0.7406]], "relaxed_in": "r²SCAN+U (U = 1 eV on uranium)", "starting_structure": "a calculated one from the Alexandria database"}, "values": {"electron_mass_mₑ": 19, "electron_masses_by_direction_mₑ": {"at 17° from [10−1]": 11, "along b": 27, "at 28° from [101]": 32}, "electron_density_of_states_mass_mₑ": 7.7, "effective_density_of_conduction_states_at_300_K_per_cm3": 5.3e+20, "conduction_bottom_at": "zone-boundary point k = (1, 0, 0)", "distance_to_the_next_conduction_band_of_its_spin_eV": 0.0, "distance_to_the_conduction_bottom_of_the_other_spin_eV": 0.72, "hole_mass_mₑ": 15, "hole_masses_by_direction_mₑ": {"at 10° from a": 7.8, "along b": 20, "at 10° from the normal to the ab plane": "over 50"}, "hole_density_of_states_mass_mₑ": 14, "effective_density_of_valence_states_at_300_K_per_cm3": 1.4e+21, "valence_top_at": "Γ", "distance_to_the_next_valence_band_of_its_spin_eV": 0.0, "distance_to_the_valence_top_of_the_other_spin_eV": 0.0}, "ground_state": {"method": "r²SCAN+U", "program": "dft", "energy_above_hull_meV_per_atom": 79, "magnetic_order": "ferromagnetic", "kind_of_order_is_decided_in_this_method": false}, "notes_on_the_results": {"notes": ["Holes, whose edge lies at Γ: 7.85 mₑ at 10° from a, 20.2 along b and 57 at 10° from the normal to the ab plane, with a harmonic mean of 15.4. Their density-of-states mass, that of one band with both spins which would hold as many carriers as all their valleys do, is 14.4 mₑ. At the edge's own wavevector, the next band of its spin lies 0.09 eV lower. Among the states within 0.1 eV of the edge, that vertical distance falls to zero. The other spin's edge lies at about the same level.", "The gap of these bands, 0.79 eV, is well under HSE06's, 1.56, so their edges may be other states than the real ones, or have other shapes.", "The remaining notes are on the crystal's structure and ground state.", "The magnetic order is undecided, since the lowest states are too close to rank with confidence."], "on_the_method": {"known_error": "We have no test on magnets or on bands as narrow as its electrons' and holes', whose masses depend strongly on the functional and the U, and whose real carriers often hop as small polarons."}}, "run_times": {"this_property": ["r²SCAN+U single point with band energies, 5 runs (12 atoms, 96 k-points, spin-polarised): from 41 s (bands at 46 k-points) to 2.3 min (bands at 320 k-points) on 16 vCPUs (Intel Xeon), summing to 8.3 min.", "BoltzTraP2, band interpolation and Boltzmann transport (12 atoms, 13 bands, 313 irreducible k-points): 8 s on 4 vCPUs (AMD EPYC).", "Together these used 2.2 vCPU-hours."]}}